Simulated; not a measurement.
{"formula": "Ag2PuBr8", "space_group": "C2/m", "property": "effective masses", "method": {"name": "r²SCAN+rVV10 without spin–orbit coupling or phonons, as the bare bands' conductivity masses, averaged over each edge's carriers at 300 K", "program": "The DFT code and BoltzTraP2 26.3.1", "known_error": "We have no test on magnets or on bands as narrow as its electrons', whose masses depend strongly on the functional, and whose real carriers often hop as small polarons."}, "notes": ["A carrier's mass is the harmonic mean over directions.", "The distance to the next band is the least at one k-point, among the states within 0.1 eV of the edge.", "The moments are held in their order, which a real crystal may have lost at 300 K. Another order, even of nearly the same energy, can halve or double a heavy mass.", "Values are capped at 50 mₑ. A heavier mass is only rough, and the interpolation's noise can make it far too light.", "In reality an actinide's 5f bands are much changed by spin–orbit coupling and by correlation, which are left out, so the figures for any edge that is made of them are only a rough guide.", "The remaining notes are on the crystal's structure and ground state.", "A partly filled 5f shell has several states in r²SCAN, and a calculation can end in one that is up to 0.1 eV per atom above the lowest, with another gap and another ranking of the magnetic orders.", "r²SCAN puts the filled 5f levels of plutonium too high and the empty ones too low, so the real gap may be much wider than r²SCAN's, as it was by 1.5 to 2 eV in our tests of three dioxides.", "r²SCAN+rVV10 can choose the wrong magnetic order, or give one to a crystal that really has none."], "caution": "Some of these results are doubtful; see the notes after them.", "values": {"electron_mass_mₑ": 12, "electron_masses_by_direction_mₑ": {"at 5° from c": 4.2, "at 5° from the normal to the bc plane": "over 50", "along b": "over 50"}, "electron_mass_within_layers_mₑ": 7.9, "electron_density_of_states_mass_mₑ": 8.5, "effective_density_of_conduction_states_at_300_K_per_cm3": 6.2e+20, "distance_to_the_next_conduction_band_of_its_spin_eV": 0.12, "hole_mass_mₑ": 1.9, "hole_masses_by_direction_mₑ": {"at 10° from the normal to the bc plane": 0.92, "at 10° from c": 3.1, "along b": 4.8}, "hole_mass_within_layers_mₑ": 1.4, "hole_density_of_states_mass_mₑ": 3.0, "effective_density_of_valence_states_at_300_K_per_cm3": 1.3e+20, "distance_to_the_next_valence_band_of_its_spin_eV": 0.0}, "structure": {"cell": {"a": 10.807, "b": 10.578, "c": 6.885, "beta": 111.67}, "sites": [["Ag", "4i", 0.1458, 0, 0.6022], ["Pu", "2a", 0, 0, 0], ["Br", "4i", 0.2533, 0, 0.3201], ["Br", "4i", 0.4249, 0, 0.8249], ["Br", "8j", 0.0793, 0.1899, 0.7962]], "relaxed_in": "r²SCAN+rVV10", "starting_structure": "a calculated one from the Alexandria database"}, "ground_state": {"method": "r²SCAN+rVV10", "program": "dft", "energy_above_hull_meV_per_atom": 59, "magnetic_order": "antiferromagnetic", "kind_of_order_is_decided_in_this_method": false}, "notes_on_the_results": {"notes": ["Electrons: 4.24 mₑ at 5° from c, 54 at 5° from the normal to the bc plane and 520 along b, with a harmonic mean of 11.7. Within the layers the mass runs from 4.24 mₑ at 5° from c to 55 at 5° from the normal to the bc plane, with a harmonic mean of 7.87, or 7.82 with the heavier counted as 50. Their density-of-states mass, with all bands and valleys, is 8.52 mₑ. At the edge's own wavevector, the next band of its spin lies 0.25 eV higher. Among the states within 0.1 eV of the edge, that vertical distance falls to about 0.12 eV.", "The gap of these bands, 0.67 eV, is well under HSE06's, 1.54, so their edges may be other states than the real ones, or have other shapes.", "The magnetic cell is twice as large as the crystal's primitive cell. That folds the bands, so the next band can be the same one, brought from another wavevector.", "The remaining notes are on the crystal's structure and ground state.", "The ground state's moments on plutonium are the spins alone, without the orbital moments that spin–orbit coupling brings. The real moments on plutonium, and their order, may be quite different, or they may vanish.", "The magnetic order is undecided, since the lowest states are too close to rank with confidence."]}, "run_times": {"this_property": ["r²SCAN+rVV10 single point with band energies, 8 runs (22 atoms, 60 k-points, spin-polarised): from 2.1 min (bands at 28 k-points) to 5.9 min (bands at 261 k-points) on 16 vCPUs (Intel Xeon), summing to 31 min.", "BoltzTraP2, band interpolation and Boltzmann transport (22 atoms, 20 bands, 573 irreducible k-points): 17 s on 4 vCPUs (Intel Xeon).", "Together these used 8.2 vCPU-hours."]}}